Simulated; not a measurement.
{"material": "amorphous Si₀.₆Hf₀.₄O₁.₄₅N₀.₃₆ on monolayer WS₂", "family": "amorphous insulators on monolayer channels", "design": {"channel": "WS2", "host": "Si", "guest": "Hf", "share": 0.4, "nitrogen": 0.2}, "what": "one cell of amorphous Si₀.₆Hf₀.₄O₁.₄₅N₀.₃₆", "formula": "Hf16N14O59Si24", "method": "Quenched from the melt with the learned potential PET-MAD, which also gave the vibrations, and relaxed with its cell in r²SCAN (our DFT code). The gap with vibrations is from one snapshot, so its difference from the gap at rest is noisy. A gap is at Γ. It passes over one filled level for every 20 anions, and up to as many empty ones that are spread over fewer than ten atoms. The optical permittivity is from r²SCAN in VASP.", "check_against_measurements": {"summary": "This method failed its check, against 20 barriers for holes by photoemission on MoS₂ and WS₂ of one or more layers. A change of insulator was 1.31 eV off (root mean square), where 0.5 was allowed and predicting no change gives 1.28. The values were 1.0 eV off, and the worst, one each of TiO₂ and ZnO, 2.5 eV. Three changes of channel on silica were 0.95 eV off, against 0.57. Six conduction edges by internal photoemission were from 0.4 eV too low to 1.4 eV too high. These figures are from before hydrogen was tethered to the anions in the melt. The channel's gap, which the barrier for electrons subtracts, is unchecked, as are the density, the permittivity and the bonds.", "properties": {}}, "caveats": ["By our own rule, a cell is partly crystallised if its cations' strongest Bragg peak is over half a perfect crystal's. Glassy ones have 0.15 to 0.4 of it, and some lie between.", "The hybrid's gaps of these glasses can miss those of real films by about 2 eV either way. Silica's is 9.9 eV against a measured 8.9 (Afanas'ev and Stesmans, 2000)."], "quench_ps": 13.8, "partly_crystallised": false, "density_g_cm3": 4.251, "optical_permittivity_zz": 2.839, "gap_ev": {"r2scan": 4.843, "hse06": 5.703, "dielectric_dependent_pbe0": 7.419, "dielectric_dependent_pbe0_with_vibrations": 6.939}, "cations": {"Hf": {"anions_around": 5.375, "median_bond_angstrom": 2.054}, "Si": {"anions_around": 4.0, "median_bond_angstrom": 1.647}}, "largest_force_left_ev_angstrom": 0.029, "structure_from_learned_potential": {"lattice_angstrom": [[12.284, 0.0, 0.0], [0.0, 12.284, 0.0], [0.0, 0.0, 12.284]], "sites_fractional": [["Hf", 0.1149, 0.5297, 0.6705], ["O", 0.3116, 0.9512, 0.8127], ["O", 0.6548, 0.8182, 0.2798], ["O", 0.7593, 0.2236, 0.5011], ["O", 0.1839, 0.6438, 0.5792], ["Hf", 0.8978, 0.7973, 0.678], ["Hf", 0.8469, 0.5372, 0.6512], ["O", 0.6616, 0.3086, 0.3365], ["O", 0.5621, 0.632, 0.7006], ["O", 0.8077, 0.5143, 0.8025], ["O", 0.4549, 0.583, 0.1971], ["Si", 0.775, 0.0503, 0.3116], ["Si", 0.4075, 0.2371, 0.8723], ["O", 0.2445, 0.6042, 0.0311], ["O", 0.3175, 0.146, 0.9081], ["N", 0.6716, 0.5419, 0.2285], ["Si", 0.4547, 0.8953, 0.0896], ["Si", 0.731, 0.8646, 0.8865], ["O", 0.6714, 0.9522, 0.97], ["Hf", 0.3654, 0.3809, 0.6878], ["O", 0.1012, 0.7208, 0.3656], ["O", 0.5389, 0.7919, 0.0714], ["Hf", 0.8049, 0.058, 0.7104], ["Si", 0.9071, 0.5025, 0.3356], ["O", 0.4991, 0.9325, 0.4808], ["Si", 0.1244, 0.6596, 0.0544], ["O", 0.0994, 0.6288, 0.1792], ["O", 0.6313, 0.1937, 0.1518], ["O", 0.9315, 0.1753, 0.0318], ["O", 0.4898, 0.4179, 0.6064], ["O", 0.6324, 0.6615, 0.45], ["Si", 0.5409, 0.498, 0.2502], ["Si", 0.6454, 0.7346, 0.7101], ["O", 0.5476, 0.1698, 0.5565], ["N", 0.8141, 0.9089, 0.7863], ["N", 0.3573, 0.364, 0.8611], ["Si", 0.6648, 0.1284, 0.5013], ["Hf", 0.5889, 0.0805, 0.0397], ["O", 0.8758, 0.3449, 0.9119], ["Si", 0.7801, 0.4378, 0.9041], ["O", 0.8958, 0.153, 0.8089], ["N", 0.6515, 0.0748, 0.3742], ["N", 0.5257, 0.2023, 0.9359], ["Si", 0.431, 0.6569, 0.6819], ["Hf", 0.2859, 0.6596, 0.4641], ["O", 0.9791, 0.455, 0.6273], ["O", 0.4331, 0.2129, 0.7342], ["Hf", 0.4962, 0.0479, 0.3209], ["Si", 0.2124, 0.8816, 0.0919], ["Si", 0.3205, 0.0167, 0.9258], ["Si", 0.1197, 0.603, 0.3054], ["O", 0.8182, 0.7388, 0.1778], ["Hf", 0.8099, 0.1851, 0.1397], ["N", 0.6927, 0.0196, 0.5834], ["N", 0.7652, 0.0133, 0.1747], ["Si", 0.3617, 0.927, 0.4752], ["Si", 0.5731, 0.2728, 0.2445], ["Hf", 0.305, 0.5195, 0.892], ["O", 0.3155, 0.9433, 0.5988], ["Si", 0.8756, 0.2137, 0.9206], ["O", 0.0129, 0.6297, 0.9924], ["O", 0.8814, 0.5197, 0.202], ["O", 0.8611, 0.3858, 0.3775], ["O", 0.2246, 0.4141, 0.6268], ["O", 0.7911, 0.7867, 0.9778], ["O", 0.6099, 0.817, 0.6166], ["N", 0.5206, 0.9872, 0.1669], ["O", 0.0382, 0.5084, 0.3461], ["O", 0.7226, 0.4819, 0.5688], ["N", 0.6566, 0.1645, 0.7548], ["O", 0.8504, 0.9723, 0.3876], ["N", 0.338, 0.8276, 0.1115], ["O", 0.4401, 0.9803, 0.9802], ["O", 0.4334, 0.6087, 0.9392], ["O", 0.3441, 0.0217, 0.3857], ["Si", 0.9333, 0.9497, 0.4869], ["N", 0.7723, 0.521, 0.0168], ["O", 0.1569, 0.9195, 0.204], ["Si", 0.5381, 0.135, 0.6873], ["Si", 0.7637, 0.4731, 0.1488], ["O", 0.4238, 0.6342, 0.551], ["O", 0.7397, 0.1829, 0.9576], ["O", 0.9107, 0.8239, 0.5247], ["O", 0.4026, 0.7828, 0.7147], ["O", 0.2428, 0.5709, 0.3368], ["O", 0.6385, 0.786, 0.8303], ["O", 0.7762, 0.3438, 0.1445], ["O", 0.1363, 0.7897, 0.0359], ["O", 0.2247, 0.9839, 0.0079], ["O", 0.8536, 0.6036, 0.3985], ["O", 0.0574, 0.9585, 0.4435], ["Hf", 0.7234, 0.6753, 0.3248], ["Si", 0.5818, 0.9408, 0.5903], ["O", 0.4731, 0.2017, 0.2908], ["N", 0.2981, 0.8183, 0.4238], ["O", 0.6692, 0.3674, 0.8762], ["N", 0.5008, 0.995, 0.6941], ["Hf", 0.41, 0.6736, 0.0782], ["O", 0.5147, 0.4811, 0.3774], ["Hf", 0.7055, 0.8607, 0.1387], ["Hf", 0.1544, 0.8705, 0.3553], ["Si", 0.3839, 0.9177, 0.7089], ["Hf", 0.8645, 0.6559, 0.0464], ["N", 0.839, 0.1769, 0.3013], ["O", 0.5271, 0.3814, 0.1868], ["O", 0.3639, 0.5579, 0.7381], ["O", 0.1615, 0.5363, 0.8237], ["Hf", 0.5768, 0.5252, 0.5187], ["O", 0.9759, 0.6613, 0.6932], ["O", 0.7681, 0.6976, 0.6765], ["Si", 0.7851, 0.2777, 0.3793], ["Si", 0.6451, 0.2375, 0.8716], ["O", 0.92, 0.0154, 0.6019]]}, "structure_after_r2scan": {"lattice_angstrom": [[12.043, 0.19, 0.231], [0.19, 11.987, -0.267], [0.231, -0.267, 12.651]], "sites_fractional": [["Hf", 0.1245, 0.5209, 0.654], ["O", 0.307, 0.9613, 0.8092], ["O", 0.6223, 0.8456, 0.2789], ["O", 0.7603, 0.2306, 0.4989], ["O", 0.2044, 0.606, 0.5465], ["Hf", 0.9097, 0.8011, 0.6672], ["Hf", 0.8549, 0.5335, 0.6625], ["O", 0.6511, 0.3109, 0.3464], ["O", 0.5731, 0.628, 0.7067], ["O", 0.8114, 0.5161, 0.8118], ["O", 0.4396, 0.5763, 0.1813], ["Si", 0.7933, 0.0501, 0.3183], ["Si", 0.3964, 0.2436, 0.873], ["O", 0.2396, 0.6183, 0.0232], ["O", 0.3063, 0.1546, 0.9131], ["N", 0.6504, 0.5397, 0.2356], ["Si", 0.4522, 0.8982, 0.08], ["Si", 0.736, 0.8672, 0.8902], ["O", 0.6748, 0.9623, 0.9749], ["Hf", 0.3771, 0.3781, 0.6848], ["O", 0.1077, 0.7426, 0.3329], ["O", 0.5382, 0.7889, 0.0601], ["Hf", 0.8101, 0.0563, 0.7152], ["Si", 0.8941, 0.518, 0.3276], ["O", 0.5171, 0.9174, 0.4849], ["Si", 0.1153, 0.667, 0.0611], ["O", 0.0882, 0.6114, 0.1715], ["O", 0.6263, 0.1915, 0.1579], ["O", 0.926, 0.1673, 0.0299], ["O", 0.496, 0.4152, 0.5885], ["O", 0.6157, 0.6723, 0.4461], ["Si", 0.5151, 0.4997, 0.2546], ["Si", 0.6533, 0.7342, 0.719], ["O", 0.552, 0.1717, 0.5661], ["N", 0.8175, 0.9097, 0.7888], ["N", 0.3464, 0.3717, 0.857], ["Si", 0.6712, 0.1282, 0.5052], ["Hf", 0.5767, 0.0941, 0.0344], ["O", 0.8728, 0.3452, 0.9206], ["Si", 0.7757, 0.442, 0.9092], ["O", 0.8976, 0.1512, 0.813], ["N", 0.6644, 0.0676, 0.3819], ["N", 0.5156, 0.2133, 0.936], ["Si", 0.4393, 0.6551, 0.6884], ["Hf", 0.3223, 0.6189, 0.4407], ["O", 0.9857, 0.4413, 0.6273], ["O", 0.432, 0.2119, 0.7398], ["Hf", 0.5197, 0.0087, 0.3217], ["Si", 0.2058, 0.8957, 0.0995], ["Si", 0.3104, 0.0219, 0.9255], ["Si", 0.1165, 0.6108, 0.2958], ["O", 0.7921, 0.7425, 0.1779], ["Hf", 0.8078, 0.1806, 0.1454], ["N", 0.7028, 0.0194, 0.5849], ["N", 0.7797, 0.0077, 0.1871], ["Si", 0.3801, 0.8943, 0.4771], ["Si", 0.562, 0.2598, 0.2631], ["Hf", 0.2941, 0.5308, 0.882], ["O", 0.3261, 0.9206, 0.5968], ["Si", 0.8711, 0.2112, 0.9258], ["O", 0.0095, 0.6373, 0.992], ["O", 0.8697, 0.5236, 0.1972], ["O", 0.8476, 0.4018, 0.3733], ["O", 0.2349, 0.3898, 0.6285], ["O", 0.7924, 0.7901, 0.9799], ["O", 0.6225, 0.8122, 0.625], ["N", 0.5242, 0.9891, 0.154], ["O", 0.0251, 0.5284, 0.3457], ["O", 0.7323, 0.4981, 0.5692], ["N", 0.6576, 0.1636, 0.7593], ["O", 0.8755, 0.9805, 0.3939], ["N", 0.3339, 0.833, 0.1033], ["O", 0.4329, 0.9871, 0.9781], ["O", 0.4317, 0.6103, 0.9265], ["O", 0.3562, 0.9852, 0.3858], ["Si", 0.9511, 0.9371, 0.4875], ["N", 0.7593, 0.5241, 0.0233], ["O", 0.1723, 0.9497, 0.2146], ["Si", 0.542, 0.1331, 0.6904], ["Si", 0.7503, 0.4748, 0.1508], ["O", 0.4381, 0.6368, 0.5622], ["O", 0.7311, 0.186, 0.9584], ["O", 0.9191, 0.8097, 0.5141], ["O", 0.4085, 0.7823, 0.7306], ["O", 0.2384, 0.5631, 0.3175], ["O", 0.6401, 0.7911, 0.8364], ["O", 0.7677, 0.3428, 0.1461], ["O", 0.1172, 0.8022, 0.0672], ["O", 0.2126, 0.9859, 0.0051], ["O", 0.8314, 0.6276, 0.379], ["O", 0.0806, 0.9502, 0.4543], ["Hf", 0.6959, 0.69, 0.3172], ["Si", 0.5937, 0.9358, 0.5925], ["O", 0.4785, 0.1709, 0.3086], ["N", 0.3214, 0.7843, 0.4191], ["O", 0.6646, 0.3739, 0.8763], ["N", 0.5035, 0.9937, 0.6926], ["Hf", 0.409, 0.6723, 0.066], ["O", 0.4732, 0.5181, 0.38], ["Hf", 0.6943, 0.8756, 0.1356], ["Hf", 0.1886, 0.8792, 0.3525], ["Si", 0.3864, 0.9165, 0.7096], ["Hf", 0.8573, 0.6569, 0.0516], ["N", 0.8433, 0.1833, 0.301], ["O", 0.5004, 0.3689, 0.2183], ["O", 0.3693, 0.5542, 0.7342], ["O", 0.1593, 0.5524, 0.8032], ["Hf", 0.5829, 0.5311, 0.5168], ["O", 0.9882, 0.6575, 0.6762], ["O", 0.7811, 0.6989, 0.6864], ["Si", 0.7814, 0.2857, 0.3809], ["Si", 0.6396, 0.2422, 0.8734], ["O", 0.932, 0.9892, 0.6118]]}, "run_times": ["r²SCAN and HSE06 on the channel in our DFT code, 2 runs (3 to 12 atoms): 22 to 28 s each on 16 vCPUs (AMD EPYC, Intel Xeon).", "melt, quench and vibrations of the glass with PET-MAD, 6 runs (113 atoms): 1,573 to 2,464 s each on 4 vCPUs (AMD EPYC, Intel Xeon).", "r²SCAN relaxation of the glass in our DFT code, 6 runs (113 atoms): 252 to 396 s each on 16 vCPUs (AMD EPYC).", "levels of the glass in our DFT code, once with HSE06 and twice with dielectric-dependent PBE0, 6 runs (113 atoms): 564 to 727 s each on 16 vCPUs (AMD EPYC, Intel Xeon).", "melt and quench of the film with PET-MAD, 16 runs (133 atoms): 2,089 to 2,672 s each on 4 vCPUs (AMD EPYC).", "relaxation of the sheet on the film with PET-MAD and D3, 16 runs (169 atoms): 329 to 897 s each on 4 vCPUs (AMD EPYC).", "r²SCAN+rVV10 relaxation of the stack in our DFT code, 16 runs (169 atoms): 70 to 171 s each on 16 vCPUs (AMD EPYC, Intel Xeon)."]}